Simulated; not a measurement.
{"film": "amorphous Ga–Zn oxide (Ga:Zn = 1:1)", "defect": "one added O", "series": "Added O atoms in amorphous Ga–Zn oxide (Ga:Zn = 1:1), from site to site", "method": "Plane-wave PAW DFT in our DFT code, at the one k-point (¼, ¼, ¼) and at the film's own fixed lattice. r²SCAN found the structures, with the middle of a smooth cutoff at 330 eV in the searches and then at 540 eV. HSE06, DD-PBE0 and HISS are single points at those structures, at 510 eV. DD-PBE0 has 1/ε∞ = 0.306 of exact exchange, by the film's calculated ε∞, and HISS is a double range-separated hybrid. An even number of electrons was relaxed without spin, and then tested for a lower magnetic state in r²SCAN, but in the hybrids only at a peroxide's saddles with a narrow gap. \"HSE06, relaxed\" is no single point, but has each structure converged again in HSE06. At each charge DFT relaxed starting structures about the site. Where a first round of those gave a form of the wanted sort, with an even number of electrons, a learned potential proposed more. The lowest form of that sort was taken, which needn't be the lowest in the cell. Where hops were searched, it then settled, step by step, into any lower minimum that it reaches with its charge kept, either over less than 0.2 eV or, if that minimum is no hop away, by a way no higher than its lowest hop. The film wasn't annealed about it. At −2 the added O is an oxide ion like the rest, and is taken to be the one that is left over when all O are matched to the perfect film's sites by the least movement. At 0 two O are bonded, as a peroxide. The first starts lay within about 3.5 Å of the chosen O, and were followed wherever they relaxed to. The charge −1, which has one hole within 4.2 Å of the added O, was searched from their forms. A single hole counts as trapped if two atoms have at least 0.45 of its spin in r²SCAN, by Hirshfeld's moments. r²SCAN tends to spread a hole, and to distort the film too little about it. It may find none where a hybrid would, and the hybrids' single points may bind one too weakly. That, or a missed form, would make the correlation energy U too low. So a hole was also relaxed in HSE06 directly, with the metals pushed back from one O near the defect, and the spin set there. It began from r²SCAN's lowest minimum, or from the form with no hole, and r²SCAN's starts may include its result. In \"HSE06, relaxed\", levels and comparisons between sites take the lower of the two forms, unless that hole went over 4.2 Å away. Where it's over 0.1 eV the lower, those comparisons leave out the other methods' values that involve this charge, as a film's means always do. They leave out those values in every method where HSE06's hole didn't stay at the defect, and r²SCAN's lies over 0.2 eV above one that spread or went elsewhere. A formation energy has the Fermi level at the same method's conduction edge, counts O from ½O₂ at rest, and has Kumagai and Oba's correction for a charge's images. A level (q/q′) is the Fermi level at which those charges' lowest forms tie. Unless they say otherwise, levels are counted from the same method's conduction edge in the perfect cell, with its atoms at rest, so a positive one is in the band. The valence edge is that cell's highest filled level, and a level under it means that the holes would rather be in the band. Two charges' forms may lie at different places, and what is calculated from both then includes the energy of that move. The edges are from a 2×2×2 mesh through Γ. Electrons that spread over more than a quarter of the atoms are the band's, and give no value. Atoms' charges and spins, lengths and harmonic wavenumbers are r²SCAN's, the last with all but the defect's own atoms held. A free energy adds the ideal gases, those atoms' modes and an O₂'s spin states, less the chosen O's three modes for each O of the film that those atoms include or replace, and no other change in the film's vibrations or edges. To see whether the glass itself had relaxed, each of r²SCAN's forms was undone and relaxed, which can miss a gain. A form one hop away wasn't, and may include one. It's the end of a hop that was recorded, and others may end lower. In, Ga and Zn count as bonded to O, F or N within 2.65, 2.35 and 2.5 Å, and to Cl within 0.35 more. Two anions are bonded within 2.1 Å, or 2.3 with Cl. A metal's count of O leaves out an added O₂. Its bond to O is broken or made if it passes that length by 0.15 Å on both sides. Coordinates are in Å from the middle of the defect's anions, or from the O that has most of a lone hole, as are a form's distances to the chosen site and to other forms. The film's change leaves out any atom that is added or taken out, with its bonds.", "film's_making": "The film is modelled by 8 cubic, periodic and stoichiometric cells of 162 atoms, with no surface and no hydrogen of their own. A learned potential cooled each from a melt, at 10 K/ps from 1,900 to 700 K, at no pressure. r²SCAN relaxed the cells to zero pressure, though a cube keeps a shear stress of about 1 GPa, and aged them: it put a vacancy (neutral, and +2) or a proton at each O, or a hydride beside each metal atom, relaxed, undid that and relaxed again, and kept any form that was over 0.04 eV lower with no O–O or metal–metal bond. A wider search can still find lower ones. A sputtered or ALD film isn't made so, and its structure may differ.", "known_errors": "At 30 sites of ten such defects in three compositions, r²SCAN's search was repeated with up to twice the starts and other random shakes. Of their 55 forms, 51 kept their energy within 0.05 eV. The other four differed by 0.3 to 0.5 eV (20 to 35% of r²SCAN's mean gap), two each way, so a search can miss a lower form. In cells four times as large, relaxed again in r²SCAN at the lower cutoff and with no new search, 55 formation energies moved by 0.13 eV, and 39 levels by 0.12 (root mean squares; both about 9% of that gap). Those of charged added O, of two holes and of two trapped electrons moved by up to 0.5. At the same structures, 16 r²SCAN levels differed in VASP by 0.04 eV, and 47 formation energies by 0.08 (root mean squares; 3 and 6% of that gap). From each method's conduction edge, 27 two-electron levels of added O, and of N, F or Cl in an O's place, lay on average 0.60 eV higher in r²SCAN than in the RPA with G₀W₀'s edge, and 0.42 higher in HSE06 (20 and 14% of G₀W₀'s gap). DD-PBE0's and HISS's differed from the RPA's by 2 and 4% of it (root mean squares).", "lab_check": "No energy or level of this defect in an amorphous film was compared with a measurement, so those and their trends with composition are unchecked. We found no sound measured energy of a peroxide of In, Ga or Zn. In crystals, the enthalpies of making Li₂O₂, SrO₂ and BaO₂ from their metals' oxides and O₂ were compared with measured ones, at 298 K and with r²SCAN's harmonic modes. HSE06's were too high by 0.29 eV for each added O (a root mean square; 49% of their size), which misses our bar of 0.2 eV, DD-PBE0's by 49%, HISS's by 41% and r²SCAN's by 27%. HSE06's changes between metals were off by 17% of the measured changes, within our bar of 50%. HSE06's gap of amorphous InGaZnO₄ is 21% under measured ones, and DD-PBE0's and HISS's are 8 to 9% over.", "cell": {"atoms": "Ga36 Zn36 O90", "side_Å": 12.7, "film's_density_g/cm³": 5.17}, "site": "cell 5, site 79, an O that was chosen at random, apart from its cell's others", "cell's_gap_eV": {"r²SCAN": 1.92, "HSE06": 3.17, "DD-PBE0": 4.44, "HISS": 4.1, "HSE06, relaxed": 3.19}, "calculated_static_permittivity_in_the_correction": 10.8, "charges": [{"charge": "0", "starting_structures": "48", "it_is": "a peroxide ion", "bonds": ["O–O at 1.504 Å"], "its_anions": [{"atom": "O", "its_metals_(and_how_many_O_each_has)": "Zn at 1.96 Å (3 O), Zn at 1.98 Å (4 O)", "Bader_charge_e": -0.71}, {"atom": "O", "its_metals_(and_how_many_O_each_has)": "Ga at 1.91 Å (5 O), Zn at 2.17 Å (5 O)", "Bader_charge_e": -0.71}], "from_the_chosen_site_Å": 3.49, "film's_change": {"furthest_move": "O by 0.67 Å", "move_over_0.5_Å": "2 O and 1 Zn", "bonds_broken": "2 Zn–O", "bonds_made": "2 Zn–O"}, "atoms_within_3.5_Å_xyz": "O 0.13 0.59 0.45; O -0.13 -0.59 -0.45; Ga -2.02 -0.36 -0.38; Zn 0.03 -0.53 2.09; Zn 1.88 1.46 0.40; Zn 0.65 -2.60 -0.29; O -1.88 -0.83 1.80; O 1.36 -1.95 1.84; O -2.87 1.13 0.35; O -2.21 0.06 -2.21; O -0.12 2.38 -2.10; O 3.14 0.13 0.68; O -0.39 -2.52 -2.11; Zn 3.18 -0.65 -1.13", "its_own_atoms'_wavenumbers_cm⁻¹": [842, 505, 462, 344, 285, 206], "formation_energy_eV": {"r²SCAN": 0.75, "HSE06": 0.94, "DD-PBE0": 0.94, "HISS": 0.9, "HSE06, relaxed": 0.92}, "to_add_for_a_free_energy_eV": {"against": "0.2 bar of O₂"}}, {"charge": "−1", "starting_structures": "8", "its_anions": [{"atom": "O", "its_metals_(and_how_many_O_each_has)": "Ga at 1.96 Å (5 O), Zn at 1.99 Å (5 O), Zn at 2.21 Å (5 O), Zn at 2.24 Å (5 O)", "Bader_charge_e": -1.09, "spin": 0.37}], "atoms_with_at_least_0.1_of_the_hole's_spin": [{"atom": "O", "its_metals_(and_how_many_O_each_has)": "Zn at 1.90 Å (6 O), Zn at 1.93 Å (5 O), Ga at 1.94 Å (5 O)", "Bader_charge_e": -1.03, "spin": 0.44, "is_the_defect's_own_atom": false}, {"atom": "O", "its_metals_(and_how_many_O_each_has)": "Ga at 1.96 Å (5 O), Zn at 1.99 Å (5 O), Zn at 2.21 Å (5 O), Zn at 2.24 Å (5 O)", "Bader_charge_e": -1.09, "spin": 0.37, "from_the_first_Å": 2.29, "is_the_defect's_own_atom": true}], "from_the_chosen_site_Å": 5.65, "film's_change": {"furthest_move": "O by 0.99 Å", "move_over_0.5_Å": "3 O", "bonds_broken": "1 Zn–O", "bonds_made": "3 Zn–O"}, "atoms_within_3.5_Å_xyz": "O 0.00 0.00 0.00; Ga -0.02 -1.32 1.45; Zn 1.94 0.34 0.23; Zn -1.92 0.95 0.55; Zn 0.15 0.13 -2.23; O -0.95 0.26 2.07; O 1.62 -1.98 0.53; O 1.27 1.66 -1.72; Ga 0.37 2.83 -0.66; O -1.48 2.52 -0.86; O -0.58 -2.76 -1.18; O -1.76 -0.03 -2.50; Zn -2.23 -1.59 -1.41; Ga 1.21 -2.56 -1.26; O 1.63 -1.15 -2.40; O 0.76 2.80 1.15; Zn 0.30 1.54 2.71; O -3.16 -0.33 -0.19; O -1.45 -2.44 1.46; O 2.29 0.77 2.15", "formation_energy_eV": {"r²SCAN": -0.31, "HSE06": -0.1, "DD-PBE0": -0.59, "HISS": -0.36, "HSE06, relaxed": -0.15}, "of_which_the_images'_correction_in_r²SCAN_eV": 0.12, "the_hole_as_it_relaxed_in_HSE06_directly,_with_that_method's_lengths_and_spins": {"its_anions": [{"atom": "O", "its_metals_(and_how_many_O_each_has)": "Ga at 1.92 Å (5 O), Zn at 1.96 Å (4 O), Zn at 2.21 Å (5 O)", "spin": 0.43}], "atoms_with_at_least_0.1_of_the_hole's_spin": [{"atom": "O", "its_metals_(and_how_many_O_each_has)": "Zn at 1.91 Å (6 O), Zn at 1.95 Å (5 O), Ga at 1.96 Å (5 O)", "spin": 0.52, "is_the_defect's_own_atom": false}, {"atom": "O", "its_metals_(and_how_many_O_each_has)": "Ga at 1.92 Å (5 O), Zn at 1.96 Å (4 O), Zn at 2.21 Å (5 O)", "spin": 0.43, "from_the_first_Å": 2.21, "is_the_defect's_own_atom": true}], "from_the_chosen_site_Å": 5.77, "from_the_other_charges'_forms_Å": {"0": 4.5, "−2": 7.9}, "film's_change": {"furthest_move": "O by 1.00 Å", "move_over_0.5_Å": "4 O and 1 Zn", "bonds_broken": "4 Zn–O", "bonds_made": "3 Zn–O"}, "formation_energy_eV": {"HSE06, relaxed": -0.17}}}, {"charge": "−2", "starting_structures": "39", "it_is": "an oxide ion", "its_anions": [{"atom": "O", "its_metals_(and_how_many_O_each_has)": "Zn at 1.97 Å (5 O), Ga at 1.99 Å (5 O), Ga at 2.01 Å (5 O), Zn at 2.18 Å (5 O)", "Bader_charge_e": -1.32}], "from_the_chosen_site_Å": 2.47, "film's_change": {"furthest_move": "Zn by 0.82 Å", "move_over_0.5_Å": "2 Zn and 1 O", "bonds_broken": "1 Zn–O", "bonds_made": "1 Zn–O"}, "atoms_within_3.5_Å_xyz": "O 0.00 0.00 0.00; Zn 0.21 -1.89 -0.51; Ga 1.94 0.46 -0.08; Ga -0.48 1.40 1.37; Zn -0.34 0.40 -2.12; O 1.46 1.54 1.45; O 2.18 -1.46 -0.17; O -2.25 0.52 1.28; O 1.53 1.18 -1.81; O -1.01 2.66 0.06; O 0.23 -1.45 -2.56; O -1.20 -2.44 1.44; Ga -2.76 1.35 -0.35; Zn 0.50 2.86 -1.17; O -2.07 1.18 -2.13; Ga -2.24 -1.09 2.19", "its_own_atoms'_wavenumbers_cm⁻¹": [532, 468, 336], "highest_filled_Kohn–Sham_level,_where_it's_over_the_valence_edge_and_lies_at_the_defect,_from_the_conduction_edge_eV": {"HSE06": -2.55, "DD-PBE0": -3.82, "HISS": -3.48, "HSE06, relaxed": -2.58}, "formation_energy_eV": {"r²SCAN": -1.43, "HSE06": -1.67, "DD-PBE0": -2.73, "HISS": -2.45, "HSE06, relaxed": -1.71}, "of_which_the_images'_correction_in_r²SCAN_eV": 0.48, "to_add_for_a_free_energy_eV": {"against": "0.2 bar of O₂", "100 °C": 0.39}}], "between_the_charges'_forms_in_r²SCAN_Å": {"0 and −1": 4.4, "0 and −2": 5.8, "−1 and −2": 7.9}, "levels_from_the_conduction_edge_eV": {"(0/−2)": {"r²SCAN": -1.09, "HSE06": -1.31, "DD-PBE0": -1.83, "HISS": -1.67, "HSE06, relaxed": -1.31}, "(0/−1)": {"r²SCAN": -1.06, "HSE06": -1.04, "DD-PBE0": -1.53, "HISS": -1.26, "HSE06, relaxed": -1.09}, "(−1/−2)": {"r²SCAN": -1.12, "HSE06": -1.58, "DD-PBE0": -2.14, "HISS": -2.08, "HSE06, relaxed": -1.54}}, "those_levels_over_the_valence_edge_eV": {"(0/−2)": {"r²SCAN": 0.83, "HSE06": 1.86, "DD-PBE0": 2.6, "HISS": 2.42, "HSE06, relaxed": 1.88}, "(0/−1)": {"r²SCAN": 0.86, "HSE06": 2.13, "DD-PBE0": 2.91, "HISS": 2.83, "HSE06, relaxed": 2.1}, "(−1/−2)": {"r²SCAN": 0.8, "HSE06": 1.59, "DD-PBE0": 2.3, "HISS": 2.01, "HSE06, relaxed": 1.66}}, "correlation_energy_U,_the_second_electron's_level_less_the_first's_eV": {"r²SCAN": -0.07, "HSE06": -0.54, "DD-PBE0": -0.61, "HISS": -0.82, "HSE06, relaxed": -0.44}, "stablest_of_these_charges_at_the_conduction_edge,_before_any_hop": {"r²SCAN": "−2", "HSE06": "−2", "DD-PBE0": "−2", "HISS": "−2", "HSE06, relaxed": "−2"}, "those_methods_agree_on_it": true, "note_on_the_runs": "A run of rough relaxations has up to four, with the time of all and the steps of the longest.", "run_times": ["rough r²SCAN relaxations of a search, in our DFT code, 36 runs (162 to 163 atoms): 54 to 1,008 s each on 4 vCPUs (AMD EPYC, Intel Xeon).", "relaxations with a learned potential, and not DFT, 2 runs (163 atoms): 7 to 8 s each on one shared H100.", "r²SCAN relaxation and single point, in our DFT code, 5 runs (162 to 163 atoms): 185 to 361 s each on 8 vCPUs (AMD EPYC).", "single points in HSE06, DD-PBE0, HISS, with the search for lower states, in our DFT code, 4 runs (162 to 163 atoms): 38 to 127 s each on one H100.", "HSE06 relaxation and single point, in our DFT code, 5 runs (162 to 163 atoms): 22 to 56 s each on one H100.", "r²SCAN force constants by finite differences, in our DFT code, 3 runs (162 to 163 atoms): 183 to 1,250 s each on 8 vCPUs (AMD EPYC, Intel Xeon).", "the molecule O₂ in each method, in our DFT code (2 atoms): 79 s on one H200.", "single points in r²SCAN, HSE06, DD-PBE0, HISS, with the search for lower states, in our DFT code (162 atoms): 117 s on one H100.", "single points in HSE06, with the search for lower states, in our DFT code (162 atoms): 39 s on one H100."]}